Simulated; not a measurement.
{"formula": "Y4ZnS2", "space_group": "Cmcm", "property": "plasma frequency and Fermi velocity", "method": {"name": "r²SCAN", "program": "The DFT code and BoltzTraP2 26.3.1", "known_error": "In our tests on 28 metals, its plasma frequencies missed the measured ones by 13% in the median and were mostly too high, most of all in the magnets Fe and FeSn, at 1.7 and 2.6 times the measured."}, "notes": ["BoltzTraP2 interpolated the bands from 795 irreducible k-points. The sums over the Fermi surface are at 300 K, without spin–orbit coupling. The plasma frequency is Drude's, unscreened. All electrons are taken to have one mean free path λ, which isn't calculated. Correlations that make electrons heavier are left out."], "values": {"plasma_frequency_eV": 2.45, "rms_fermi_velocity_1e5_m_per_s": 2.65, "resistivity_times_mean_free_path_1e-16_ohm_m2": 24.1, "lowest_plasma_frequency_eV": 1.85, "highest_plasma_frequency_eV": 3.11, "resistivity_times_mean_free_path_along_best_axis_1e-16_ohm_m2": 16.7, "resistivity_times_mean_free_path_along_worst_axis_1e-16_ohm_m2": 38.6}, "structure": {"cell": {"a": 3.924, "b": 12.783, "c": 13.494}, "sites": [["Y", "4a", 0, 0, 0], ["Y", "4c", 0, 0.4406, 0.25], ["Y", "8f", 0, 0.2708, 0.6208], ["Zn", "4c", 0, 0.1133, 0.25], ["S", "8f", 0, 0.3643, 0.0594]], "relaxed_in": "r²SCAN", "starting_structure": "a calculated one from the Alexandria database"}, "ground_state": {"method": "r²SCAN", "program": "dft", "energy_above_hull_meV_per_atom": 1, "magnetic_order": "none"}, "notes_on_the_results": {"notes": ["The plasma frequency is 3.11 eV along a, 2.20 along b and 1.85 along c, with a root mean square of 2.45. On their own k-mesh, these sums have 0.79 states per eV and atom at the Fermi level.", "The resistivity times λ is 16.7 × 10⁻¹⁶ Ω m² along a, 25.8 along b and 38.6 along c, with a harmonic mean of 24.1."]}, "run_times": {"this_property": ["r²SCAN single point with band energies, 7 runs (14 atoms, 180 k-points): from 10 s (bands at 54 k-points) to 36 s (bands at 795 k-points) on 16 vCPUs (AMD EPYC), summing to 2.7 min.", "BoltzTraP2, band interpolation and Boltzmann transport, 4 runs (14 atoms, 8 bands): from 3 s (54 irreducible k-points) to 6 s (795 irreducible k-points) on 4 vCPUs (AMD EPYC), summing to 18 s.", "Together these used 45 vCPU-minutes."]}}